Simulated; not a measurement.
{"formula": "Ba2RhZn4", "space_group": "I4/mmm", "property": "Bader charges", "method": {"name": "r²SCAN, with Bader's analysis of the density", "program": "our DFT code", "known_error": "In our tests on over 100 crystals, our DFT code's and VASP's mean charges of an element differed by 0.01 e in the median, and by about 0.3 e at most, in perchlorates, where our DFT code's match a calculation with all the electrons."}, "notes": ["Sites are numbered by element in the order of the structure's list, and are given only where an element's atoms differ by 0.05 e or more.", "A Bader charge is not an oxidation state: in a salt it's usually smaller, and in an alloy it also counts how the atoms share the space.", "Our own script averages the atoms' charges, and gives any maximum of the density on a bond between two like atoms of a non-metal or metalloid to those atoms.", "Electrons between the atoms, as in an electride, count as an atom's unless the density has a maximum there."], "structure": {"cell": {"a": 4.888, "c": 16.742}, "sites": [["Ba", "4e", 0, 0, 0.3558], ["Rh", "2a", 0, 0, 0], ["Zn", "4c", 0, 0.5, 0], ["Zn", "4e", 0, 0, 0.1416]], "relaxed_in": "r²SCAN", "starting_structure": "a calculated one from the Alexandria database"}, "values": {"mean_charges_e": {"Ba": 1.22, "Rh": -1.13, "Zn": -0.33}, "charges_of_unlike_sites_e": {"Zn1": -0.07, "Zn2": -0.59}, "mean_basin_volumes_Å3": {"Ba": 31.8, "Rh": 23.4, "Zn": 28.3}}, "ground_state": {"method": "r²SCAN", "program": "our DFT code", "energy_above_hull_meV_per_atom": 85, "magnetic_order": "none"}, "run_times": {"this_property": ["Our DFT code, r²SCAN single point with Bader charges (7 atoms, 400 k-points): 25 s on 4 vCPUs (Intel Xeon)."]}}